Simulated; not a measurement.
{"formula": "SrLaMn2O6", "space_group": "Imm2", "property": "band gap", "method": {"name": "HSE06, without phonons or spin–orbit coupling", "program": "dft", "known_error": "In our tests HSE06 and r²SCAN disagreed on which magnets are half-metals, as on Co₂MnSi and Co₂FeSi, and we have no test of one spin's gap against measurement."}, "notes": ["HSE06 exaggerates a metal's splitting of the spins, and can make a half-metal of one that really has no such gap, or no moments.", "The calculation keeps the crystal's symmetry, so it could miss a gap that needs orbitals or charges to order, or atoms to pair.", "The remaining notes are on the crystal's structure and ground state.", "r²SCAN+U can choose the wrong magnetic order, or give one to a crystal that really has none."], "caution": "The crystal's structure or ground state is in some doubt; see the notes after the results.", "structure": {"cell": {"a": 5.458, "b": 7.675, "c": 5.502}, "sites": [["Sr", "2a", 0, 0, 0], ["La", "2b", 0, 0.5, 0.0033], ["Mn", "4d", 0, 0.2499, 0.5004], ["O", "2a", 0, 0, 0.4585], ["O", "2b", 0, 0.5, 0.554], ["O", "8e", 0.2462, 0.2746, 0.2463]], "relaxed_in": "r²SCAN+U (U = 1.7 eV on Mn)", "starting_structure": "a guess, made by putting other elements into another crystal's structure, and relaxing or resizing it with learned potentials"}, "values": {"band_gap_eV": 0.0, "gap_of_one_spin_eV": 4.2, "sizes_of_the_largest_moments_within_atomic_spheres_μB": {"Mn": 3.12}}, "ground_state": {"method": "r²SCAN+U", "program": "dft", "energy_above_hull_meV_per_atom": 0, "band_gap_eV": 0.0, "magnetic_order": "ferromagnetic"}, "notes_on_the_results": {"notes": ["It is a half-metal in HSE06: the minority spin has a gap of 4.20 eV, with the Fermi level about 2.2 eV above the gap's lower edge.", "In r²SCAN+U it is a half-metal too.", "The remaining notes are on the crystal's structure and ground state.", "The crystal's relaxation began in space group Pmn2_1 with 20 atoms in the primitive cell, and ended within 0.03 Å of the higher symmetry of space group Imm2.", "The crystal comes out as a metal with its U, which suits insulators: a U favours moments, and an order of charges or orbitals that would open a gap can be missed."]}, "run_times": {"this_property": ["HSE06 single point with band energies, 2 runs (10 atoms, 5×5×5 k-mesh, bands at 8 k-points, spin-polarised): 28 to 35 s each on 16 vCPUs (AMD EPYC).", "PBEsol+U single point, 6 runs (10 atoms, 3×3×3 k-mesh, spin-polarised): 5 to 7 s each on 4 vCPUs (AMD EPYC), summing to 36 s.", "PBEsol+U search for the lowest filling of the orbitals (10 atoms, 3×3×3 k-mesh, spin-polarised, light settings): 35 s on 4 vCPUs (AMD EPYC).", "Together these used 22 vCPU-minutes."]}}